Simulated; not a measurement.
{"property": "adsorption energy", "adsorbate": "CCTBA", "adsorbate_name": "dicobalt hexacarbonyl tert-butylacetylene", "adsorbate_formula": "C12H10Co2O6", "surface": "bare Al(111)", "series": ["Adsorption of CCTBA on the close-packed faces of bare metals, changing the metal"], "definition": "The energy of the slab with one adsorbate, less those of the relaxed clean slab and the free adsorbate, so that a negative one means binding. It has no zero-point, thermal or spin–orbit term.", "method": "Plane-wave PAW DFT, with a dipole correction and Gaussian smearing of 0.2 eV, extrapolated to none. r²SCAN+rVV10 relaxed the slabs at a cutoff of 570 eV with a shifted 2×2 mesh, and their energies are single points with a Γ-centred 3×3 mesh. rev-vdW-DF2 and vdW-DF2 each relaxed the lowest structure and its references again, with no search of its own (so a looser form may be lower in it) and with the slab scaled to its own lattice, at 510 eV (570 for vdW-DF2). The free adsorbate is in a box, at Γ with 0.01 eV of smearing, relaxed from a conformer that the learned potential OrbMol chose. The DFT code's cutoffs are the middle of a smooth edge, and its single points have its search for lower electronic states. The slab's runs have no spin, and that with the adsorbate was tested for a magnetic state.", "slab": "The slab was cut from the bulk crystal, with 4 atomic layers. The lowest 2 are held at the bulk's places. Its cell has 64 Al, and one adsorbate on one side, which is 0.91 per nm².", "search": "The learned potential PET-MAD with D3 and another learned potential proposed poses from 240 starts and 64 further moves. DFT took a few steps in 15 trials, and went on to relax 5. The search was for the whole molecule, and didn't look for its reactions, whose products may lie much lower. A further search with PET-MAD, from 80 more starts, let the molecule's ligands slip on its metal, and DFT's trials include its best whole poses. Starts were put in contact, so a barrier may lie between the gas and a structure here.", "known_errors": "Against 16 measured energies of NH₃ and small organic molecules on Cu, Ag, Au and Pt, r²SCAN+rVV10 failed our check. It missed them by 0.22 eV on average (31% of their mean), always binding too strongly, and changes between like cases by 0.22 eV (42%). The other methods' errors in the energies were 11% in rev-vdW-DF2, 34% in vdW-DF2 and 55% in RPBE (4 cases). None of those adsorbates had Co. Against the RPA on its own structures, on Cu, Ru, Mo and TiN, r²SCAN+rVV10 bound molecules more strongly by 0.42 eV on average (44%, in 38 cases), and atoms and radicals by 0.45 eV (12%, in 17). rev-vdW-DF2 did so by 21% and 13%. In 70 random cases, two searches that were at least as thorough as this one differed by over 0.05 eV in five (by up to 1.2 eV, or about 50%), and in a sixth only one of them found a minimum with the molecule whole. So a lower structure is missed in a few per cent or more. In 25 cases, 1.3 to 2 times the area moved the energy by 0.02 eV on average (1%), and 0.19 at most. On ten metallic faces two more held layers moved CO's and O's energies by 0.06 eV on average (2%), and by 0.13 at most.", "adsorption_energy_eV": {"r²SCAN+rVV10": -0.76, "rev-vdW-DF2": -0.78, "vdW-DF2": -0.78}, "agreement": "The 3 functionals agree on the sign. They span 0.02 eV, or 3% of r²SCAN+rVV10's value.", "lower_product_from_another_start": {"about": "So in r²SCAN+rVV10 the whole adsorbate is at best metastable. The barrier to this wasn't calculated and may be high, and other products may lie lower.", "binding": "2 of its O are each bonded to 2 Al of the surface; 2 of its Co are each bonded to 1 Al of the surface; 2 of its C are each bonded to 1 Al of the surface. It has rearranged. Within the adsorbate 1 C–C bond formed. Within the slab 6 Al–Al bonds opened.", "energy_from_the_same_zero_eV": {"r²SCAN+rVV10": -1.86, "rev-vdW-DF2": -2.04, "vdW-DF2": -1.51}}, "log10_of_the_desorption_rate_per_s": {"about": "Only an estimate, which takes the binding energy for the barrier. Its prefactor of 1e16 per second is assumed, and could be off by two or three powers of ten. Each 0.1 eV of error in the energy is about another, and r²SCAN+rVV10 mostly binds too strongly, so the true rate is probably higher, and may lie outside the range. A reaction may come first.", "150 °C": {"r²SCAN+rVV10": 7, "range_over_the_functionals": [7, 7]}, "300 °C": {"r²SCAN+rVV10": 9, "range_over_the_functionals": [9, 9]}}, "in_r²SCAN+rVV10": {"geometry": {"about": "A bond here is a distance within 0.4 Å of the sum of two covalent radii, or 0.3 Å with H.", "binding": "No atom of it is within bonding distance of the surface, and it has no ordinary hydrogen bond.", "pair_that_comes_nearest_to_a_bond_ang": {"adsorbate H to surface Al": 2.77}, "height_of_its_lowest_C_over_the_outermost_Al_ang": 3.38, "its_most_changed_bonds_free_and_adsorbed_ang": {"Co–Co": [[2.445, 2.458]]}, "largest_move_in_the_slab_but_for_H_ang": {"Al": 0.06}, "shortest_distance_to_its_periodic_images_ang": 3.35}, "parts_of_the_energy_eV": {"straining_the_slab": 0.0, "straining_the_adsorbate": 0.01, "between_its_periodic_images_without_the_slab": -0.05, "joining_the_two_in_those_shapes": -0.72}, "rVV10's_term_within_the_whole_eV": -0.58, "bader_charges_e": {"warning": "Some basins in these runs were ill defined or lay off the nuclei, so these charges are less sure than usual.", "net_on_the_adsorbate's_atoms": -0.14}, "dipole_of_the_free_adsorbate_debye": 2.81, "work_function_clean_and_covered_eV": [4.17, 4.32], "other_relaxed_structures": [{"binding": "1 of its C is bonded to 1 Al of the surface; 2 of its Co are each bonded to 1 Al of the surface. Within the adsorbate 1 Co–C bond opened. Within the slab 7 Al–Al bonds opened.", "closest_bonds": ["adsorbate C (which had bonds to 1 C, 1 H and 2 Co) to surface Al, 1.93 Å", "adsorbate Co (which had bonds to 5 C and 1 Co) to surface Al, 2.51 Å"], "energy_from_the_same_zero_eV": -0.64}, {"binding": "1 of its C is bonded to 1 Al of the surface; 1 of its Co is bonded to 1 Al of the surface. Within the adsorbate 1 Co–C bond opened.", "closest_bonds": ["adsorbate C (which had bonds to 1 C, 1 H and 2 Co) to surface Al, 2.00 Å", "adsorbate Co (which had bonds to 5 C and 1 Co) to surface Al, 2.70 Å"], "energy_from_the_same_zero_eV": -0.57}], "structure": {"about": "In Å, from the slab's nearest atom, with z along the outward normal.", "cell_ang": [[11.281, 0.0, 0.0], [-5.641, 9.77, 0.0], [0.0, 0.0, 31.0]], "adsorbate": ["C -0.64 1.57 4.31", "C 0.48 0.70 4.89", "C 1.81 1.11 4.25", "C 0.55 0.89 6.40", "C 0.20 -0.73 4.51", "C 0.05 -1.50 3.43", "Co -1.29 -2.00 4.74", "C -1.56 -1.95 6.50", "O -1.73 -1.91 7.63", "C -1.86 -3.60 4.18", "O -2.24 -4.61 3.81", "C -2.64 -1.05 4.15", "O -3.54 -0.46 3.75", "Co 1.12 -2.46 4.72", "C 2.72 -2.08 4.12", "O 3.78 -1.87 3.72", "C 1.42 -2.52 6.48", "O 1.60 -2.55 7.60", "C 1.05 -4.15 4.16", "O 1.01 -5.23 3.78", "H -0.41 2.63 4.47", "H -1.60 1.36 4.79", "H -0.75 1.41 3.23", "H 1.80 0.93 3.17", "H 1.99 2.18 4.42", "H 2.65 0.56 4.68", "H -0.39 0.60 6.88", "H 1.36 0.29 6.83", "H 0.75 1.93 6.64", "H 0.04 -1.47 2.35"], "nearest_atoms_of_the_slab": ["Al 0.00 0.00 0.00", "Al 1.42 -2.46 0.02", "Al -1.42 -2.46 0.02", "Al -1.41 2.44 0.06", "Al 2.82 -0.01 0.05", "Al 1.41 2.43 0.05", "Al 4.23 -2.46 0.06", "Al -2.82 -0.01 0.06", "Al -2.82 -4.90 0.05", "Al 0.00 -4.89 0.05"]}}, "as_the_other_functionals_relaxed_it": {"rev-vdW-DF2": {"lattice_longer_by_percent": 1.3, "distance_from_its_H_to_Al_ang": 2.81}, "vdW-DF2": {"lattice_longer_by_percent": 2.6, "distance_from_its_H_to_Al_ang": 2.93}}, "orbital_levels_from_the_vacuum_eV": {"about": "An empty level within 1.2 eV of the vacuum is left out.", "r²SCAN+rVV10": {"free_adsorbate": {"highest_filled": -6.08, "lowest_empty": -3.33}}}, "runs_below": "They are those on the slab with its adsorbate, and any that ran out of memory. The references' had like inputs, and are left out with their warnings. The first steps were stopped after six on purpose, which the DFT code can call a failure.", "run_times": ["relaxations with a learned potential, and not DFT (94 atoms): 34 s on one shared H100.", "search for poses with the learned potential PET-MAD-S 1.6.0 and D3, 2 runs (94 atoms): 1,572 to 1,819 s each on 16 vCPUs (AMD EPYC).", "r²SCAN+rVV10 first steps from several poses in the DFT code, 5 runs (94 atoms): 217 to 1,738 s each on 8 vCPUs (AMD EPYC, Intel Xeon).", "r²SCAN+rVV10 relaxation, 5 runs (94 atoms): 136 to 689 s each on 8 vCPUs (AMD EPYC, Intel Xeon).", "r²SCAN+rVV10 single point, 2 runs (94 atoms): 359 to 466 s each on 16 vCPUs (AMD EPYC).", "r²SCAN+rVV10 single point, 4 runs (94 atoms): 162 to 525 s each on 8 vCPUs (AMD EPYC, Intel Xeon).", "rev-vdW-DF2 relaxation, 2 runs (94 atoms): 385 to 440 s each on 8 vCPUs (Intel Xeon).", "rev-vdW-DF2 single point, 2 runs (94 atoms): 57 to 101 s each on 8 vCPUs (AMD EPYC, Intel Xeon).", "vdW-DF2 relaxation, 2 runs (94 atoms): 459 to 549 s each on 8 vCPUs (Intel Xeon).", "vdW-DF2 single point, 2 runs (94 atoms): 101 to 230 s each on 8 vCPUs (Intel Xeon)."]}